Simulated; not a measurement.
{"series": "AlH3I* + TiI3* → TiHI3* + AlH2I*, on the clean faces of conductors", "what_changes": "the face", "about": "These values are gathered from the members' own records, and the series may have further members that aren't given here. A pair of members is compared in the methods that have both. The methods disagree on it if two put it in opposite orders, each by more than any stated margin, and it's otherwise too close to tell if one is within that margin. Signs are counted likewise. A percentage is null where the mean size is within the margin. Agreement between methods doesn't show that they're right.", "quantities": [{"quantity": "the reaction's energy, in eV", "methods_and_checks": ["Plane-wave PAW DFT. rev-vdW-DF2 made the structures and vibrations, from starts that learned potentials proposed, and r²SCAN+rVV10, optB88-vdW and RPBE are single points on those structures. optB88-vdW is close kin to rev-vdW-DF2, so their agreement shows little, and RPBE has no dispersion, so it binds large fragments too weakly. A star marks what is adsorbed. Each fragment is alone in its cell on a clean face, where a film that grows is crowded and rough. Energies are electronic, with no zero-point energy unless they say so. Against 9 binding energies of H, O and small molecules on Ru, Rh and Ir, derived from measurements, the mean absolute error was 0.33 eV (29% of the mean size) in rev-vdW-DF2, 0.49 (43%) in r²SCAN+rVV10, 0.33 (29%) in optB88-vdW and 0.29 (25%) in RPBE. In rev-vdW-DF2, all of them were too strong. RPBE's error is mostly that of NH₃ and two alkanes, which it binds too weakly or not at all. In rev-vdW-DF2, 7 differences between them of over 0.2 eV (0.61 on average) were 25% off, and 100% had the right sign. So rev-vdW-DF2 missed our pass mark (0.2 eV and 25%, with differences under 50% off and 85% right in sign). Trends between faces are barely tested. No measured case had a halogen, a precursor or a large ligand, or was on Mo or a compound. In all 26 whole reactions that were checked against tabulated enthalpies (of metal halides, carbonyls and RuO₄), all four methods put the way from the gaseous precursor to the film too far uphill, by a mean 1.6 to 1.9 eV a molecule (47% to 57% of the mean size). Their spread doesn't show this error, and how it's shared among the steps is unknown."], "members": [{"member": "Al₃Ti(110)", "rev-vdW-DF2": -0.37, "r²SCAN+rVV10": -0.3, "optB88-vdW": -0.4, "RPBE": -0.42}, {"member": "γ-TiAl(110)", "note": "AlH3I* is 0.12 eV higher in rev-vdW-DF2 in the lowest pose found with no bond past the usual limit. AlH2I* is 0.13 eV higher in rev-vdW-DF2 in the lowest pose found with no bond past the usual limit.", "rev-vdW-DF2": -0.21, "r²SCAN+rVV10": -0.23, "optB88-vdW": -0.21, "RPBE": -0.19}], "agreement": {"margin": 0.05, "all methods but RPBE": {"on_each_member's_sign": {"agree": 2, "disagree": 0}, "on_each_pair's_order": {"agree": 1, "disagree": 0}}, "all methods": {"on_each_member's_sign": {"agree": 2, "disagree": 0}, "on_each_pair's_order": {"agree": 1, "disagree": 0}}, "r²SCAN+rVV10 against rev-vdW-DF2": {"on_each_member's_sign": {"agree": 2, "disagree": 0}, "on_each_pair's_order": {"agree": 1, "disagree": 0}, "mean_difference": 0.025, "mean_absolute_difference_as_percent_of_the_mean_size": 15.5, "mean_absolute_difference_in_changes_between_members_as_percent_of_their_mean_size": 56.3}, "optB88-vdW against rev-vdW-DF2": {"on_each_member's_sign": {"agree": 2, "disagree": 0}, "on_each_pair's_order": {"agree": 1, "disagree": 0}, "mean_difference": -0.015, "mean_absolute_difference_as_percent_of_the_mean_size": 5.2, "mean_absolute_difference_in_changes_between_members_as_percent_of_their_mean_size": 18.8}, "RPBE against rev-vdW-DF2": {"on_each_member's_sign": {"agree": 2, "disagree": 0}, "on_each_pair's_order": {"agree": 1, "disagree": 0}, "mean_difference": -0.015, "mean_absolute_difference_as_percent_of_the_mean_size": 12.1, "mean_absolute_difference_in_changes_between_members_as_percent_of_their_mean_size": 43.7}}}, {"quantity": "the barrier, as the rise from the reactants to the highest of them, the top and the products, in eV", "methods_and_checks": ["Plane-wave PAW DFT. rev-vdW-DF2 made the structures and vibrations, from starts that learned potentials proposed, and r²SCAN+rVV10, optB88-vdW and RPBE are single points on those structures. optB88-vdW is close kin to rev-vdW-DF2, so their agreement shows little, and RPBE has no dispersion, so it binds large fragments too weakly. A star marks what is adsorbed. Each fragment is alone in its cell on a clean face, where a film that grows is crowded and rough. Energies are electronic, with no zero-point energy unless they say so. Against 15 barriers of small molecules on Ru, Rh, Ir and NiAl, derived from measurements (three are those of functionals that match molecular beams, one of them RPBE), the mean absolute error was 0.41 eV (46% of the mean size) in rev-vdW-DF2, 0.50 (55%) in r²SCAN+rVV10, 0.35 (39%) in optB88-vdW and 0.16 (18%) in RPBE. On average rev-vdW-DF2 put the 7 from the gas 0.56 eV (77%) too low, the 5 splittings on the surface 0.29 eV (31%) too low and the 3 recombinations 0.28 eV (22%) too high. In rev-vdW-DF2, 29 differences between them of over 0.2 eV (0.87 on average) were 58% off, and 86% had the right sign. So rev-vdW-DF2 missed our pass mark (0.2 eV and 25%, with differences under 50% off and 85% right in sign). RPBE met it. Trends between faces are barely tested. No measured case had a halogen, a precursor or a large ligand, or was on Mo or a silicide. In all 26 whole reactions that were checked against tabulated enthalpies (of metal halides, carbonyls and RuO₄), all four methods put the way from the gaseous precursor to the film too far uphill, by a mean 1.6 to 1.9 eV a molecule (47% to 57% of the mean size). Their spread doesn't show this error, and how it's shared among the steps is unknown."], "members": [{"member": "Al₃Ti(110)", "note": "The top has a moment in r²SCAN+rVV10 that differs from rev-vdW-DF2's by over 2 μB, so that energy may include the slab's own magnetism.", "rev-vdW-DF2": 0.24, "r²SCAN+rVV10": 0.27, "optB88-vdW": 0.2, "RPBE": 0.29}, {"member": "γ-TiAl(110)", "note": "AlH3I* is 0.12 eV higher in rev-vdW-DF2 in the lowest pose found with no bond past the usual limit. AlH2I* is 0.13 eV higher in rev-vdW-DF2 in the lowest pose found with no bond past the usual limit. ", "rev-vdW-DF2": 0.19, "r²SCAN+rVV10": 0.23, "optB88-vdW": 0.25, "RPBE": 0.54}], "agreement": {"margin": 0.05, "all methods but RPBE": {"on_each_member's_sign": {"agree": 2, "disagree": 0}, "on_each_pair's_order": {"agree": 0, "disagree": 0, "too_close_to_tell": 1}}, "all methods": {"on_each_member's_sign": {"agree": 2, "disagree": 0}, "on_each_pair's_order": {"agree": 0, "disagree": 0, "too_close_to_tell": 1}}, "r²SCAN+rVV10 against rev-vdW-DF2": {"on_each_member's_sign": {"agree": 2, "disagree": 0}, "on_each_pair's_order": {"agree": 0, "disagree": 0, "too_close_to_tell": 1}, "mean_difference": 0.035, "mean_absolute_difference_as_percent_of_the_mean_size": 16.3, "mean_absolute_difference_in_changes_between_members_as_percent_of_their_mean_size": null}, "optB88-vdW against rev-vdW-DF2": {"on_each_member's_sign": {"agree": 2, "disagree": 0}, "on_each_pair's_order": {"agree": 0, "disagree": 0, "too_close_to_tell": 1}, "mean_difference": 0.01, "mean_absolute_difference_as_percent_of_the_mean_size": 23.3, "mean_absolute_difference_in_changes_between_members_as_percent_of_their_mean_size": null}, "RPBE against rev-vdW-DF2": {"on_each_member's_sign": {"agree": 2, "disagree": 0}, "on_each_pair's_order": {"agree": 0, "disagree": 0, "too_close_to_tell": 1}, "mean_difference": 0.2, "mean_absolute_difference_as_percent_of_the_mean_size": 93.0, "mean_absolute_difference_in_changes_between_members_as_percent_of_their_mean_size": null}}}]}